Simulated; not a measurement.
{"formula": "Sc2Te3", "space_group": "R-3m", "property": "refractive index and optical absorption", "method": {"name": "r²SCAN+rVV10 by independent particles, moved to HSE06's gap, without excitons, local fields, phonons or spin–orbit coupling", "program": "dft", "known_error": "In our tests on 54 crystals with direct gaps over 1.2 eV, it missed the refractive index measured below the gap by 3% on average, while Abbe numbers were about a quarter too high, and absorption near the edge was often only half the measured."}, "notes": ["Local fields would lower the index and the absorption most for light polarised perpendicular to its layers. In our tests on four layered semiconductors, that index less the one within the layers was 0.2 to 0.6 too high, so a large birefringence may be half the real one, and a small one many times too small or of the wrong sign.", "The onsets share the error of HSE06's gap. In our tests on 150 semiconductors to which it gave 1 to 4 eV, HSE06 missed the measured gap by 0.3 eV on average, and was up to about 1 eV too narrow in ionic ones.", "The remaining notes are on the crystal's structure and ground state.", "Without spin–orbit coupling, a narrow gap in r²SCAN+rVV10 of a compound of Sb, Te, Hg or Tl can be too wide as well as too narrow.", "With spin–orbit coupling a gap in r²SCAN+rVV10 is usually too narrow, so it needn't be nearer the real one than the gap without."], "caution": "Some of these results are doubtful; see the notes after them.", "values": {"refractive_index_at_long_wavelengths": 3.17, "electronic_permittivity": 10.0, "refractive_index_at_589_nm": 4.18, "refractive_index_at_589_nm_by_polarisation": {"across c": 4.36, "along c": 3.81}, "birefringence_at_long_wavelengths": 0.257, "birefringence_at_589_nm": 0.548, "abbe_number": null, "onset_of_direct_absorption_at_1_per_μm_eV": 1.91, "onset_above_band_gap_eV": 0.81, "onset_of_direct_absorption_at_10_per_μm_eV": 2.04, "direct_absorption_at_589_nm_per_μm": 11, "efficiency_of_an_ideal_solar_cell_0.5_μm_thick_by_direct_absorption_percent": 11.9}, "structure": {"cell": {"a": 4.123, "c": 30.527}, "sites": [["Sc", "6c", 0, 0, 0.3956], ["Te", "3a", 0, 0, 0], ["Te", "6c", 0, 0, 0.2209]], "relaxed_in": "r²SCAN+rVV10", "starting_structure": "a calculated one from the Alexandria database"}, "ground_state": {"method": "r²SCAN+rVV10", "program": "dft", "energy_above_hull_meV_per_atom": 58, "magnetic_order": "none"}, "notes_on_the_results": {"notes": ["Every transition is moved up by 0.54 eV, which makes the least direct gap 1.91 eV, as in HSE06. The band gap in HSE06 is 1.10 eV, and without phonons nothing is absorbed between the two.", "The transition across r²SCAN+rVV10's least direct gap, at Γ, is allowed: its Kane energy 2|p|²/m is 2.45 eV, as a mean over polarisations (3.7 across c and 0.00 along c). Several states lie at each end, and the Kane energy is summed over those at one end.", "The polarisations' onsets lie close together: their spread, from where one reaches 1 per μm to where all do, is 0.06 eV.", "Up to 9 eV, the mean ε₂, smoothed by 0.1 eV, has peaks of 13 at 2.9 eV, 13 at 4.0 eV, 6.2 at 6.6 eV and 5.9 at 8.1 eV.", "Light of 589 nm lies above the direct gap, so the index there is the real part of a complex one, which we haven't tested and which can change fast with the wavelength. The mean index doesn't rise from 656 nm to 486, where it is 4.03 and 3.93, so it has no Abbe number.", "Sunlight (AM1.5G) offers 44.3 mA/cm² above the band gap of 1.10 eV, of which a film 500 nm thick on a mirror, with no reflection at its front, absorbs 16.6 by direct transitions. With only the radiative loss of a perfect absorber with that gap, a film's efficiency would be 11.9%. With so indirect a gap a real film also absorbs with a phonon's help, as silicon does, and could be far more efficient.", "Spin–orbit coupling, which is left out, narrows the least direct gap by 0.34 eV, and may move the onsets by as much. A solar cell's efficiency could be far from this one.", "The remaining notes are on the crystal's structure and ground state.", "The crystal lies 58 meV per atom above another structure of this formula, a measured one (COD 9008008) in space group Fddd."]}, "run_times": {"this_property": ["HSE06 single point with band energies (5 atoms, 98 k-points, bands at 2 k-points): 18 s on 16 vCPUs (AMD EPYC).", "r²SCAN+rVV10 single point with independent-particle optics (5 atoms, 338 k-points, 169-point k-mesh for the optics, 72 bands, k·p interpolation between the k-points): 27 s on 4 vCPUs (AMD EPYC).", "r²SCAN+rVV10 single point with independent-particle optics (5 atoms, 338 k-points, 1 k-point for the optics, 19 empty bands): 19 s on 4 vCPUs (AMD EPYC).", "Together these used 7.9 vCPU-minutes."]}}